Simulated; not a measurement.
{"formula": "C12H19NO2", "space_group": "Cc", "property": "orbital make-up of the electronic states", "method": {"name": "r²SCAN+rVV10, with Löwdin's projections of the states", "program": "our DFT code", "known_error": "In our tests on 61 crystals, our DFT code and VASP agreed within 0.05 eV on a centre and 1 point on a share nine times in ten, but another choice of orbitals often changes a share by 10 to 60% of itself, and typically moves a centre by 0.1 eV, or by 0.3 for an early metal's d and 0.7 for a metal's p."}, "notes": ["Our DFT code projects the states on free atoms' orbitals, made orthogonal by Löwdin's method, and our own script averages over energy, so counts and shares are approximate.", "A shell's centre is the mean energy of the middle 80% of its filled states, over all its element's atoms, and its marks are the means around their 10% and 90% points. Its count includes its share of the bonds, so a formally empty shell has one too.", "Energies are from the valence-band top, and states are counted down to −12 eV. A shell may have gaps between its marks, so its centre is a mean and needn't be a level. Weight in a distant band can pull a mark far out, and the centre too.", "The shares of the highest filled and the lowest empty state are means over any states that are degenerate with them. Those within 0.3 eV can differ, since a flatter band nearby can outweigh that state.", "The rest of the states lies in shells that aren't named, such as most elements' outer s, or in no orbital, as between the atoms.", "The remaining notes are on the crystal's structure and ground state.", "In a crystal of molecules, the gap in r²SCAN+rVV10 was typically 35 to 45% narrower than by G₀W₀ in our tests."], "caution": "Some of these results are doubtful; see the notes after them.", "values": {"filled_shells": {"C 2p": {"electrons_per_atom": 2.9, "centre_eV": -4.48, "lower_mark_eV": -8.7, "upper_mark_eV": -1.6}, "H 1s": {"electrons_per_atom": 0.7, "centre_eV": -4.78, "lower_mark_eV": -9.7, "upper_mark_eV": -1.7}, "O 2p": {"electrons_per_atom": 4.8, "centre_eV": -2.97, "lower_mark_eV": -7.3, "upper_mark_eV": -0.3}, "N 2p": {"electrons_per_atom": 3.5, "centre_eV": -4.89, "lower_mark_eV": -10.5, "upper_mark_eV": -0.1}}, "shares_within_0.3_eV_of_the_valence_band_top_percent": {"N 2p": 35, "O 2p": 29, "C 2p": 26, "H 1s": 8, "the rest": 2}, "shares_within_0.3_eV_of_the_conduction_band_bottom_percent": {"C 2p": 47, "O 2p": 16, "H 1s": 15, "N 2p": 13, "the rest": 9}, "shares_of_the_highest_filled_state_percent": {"N 2p": 36, "O 2p": 28, "C 2p": 26, "H 1s": 7, "the rest": 2}, "shares_of_the_lowest_empty_state_percent": {"C 2p": 46, "H 1s": 17, "O 2p": 15, "N 2p": 12, "the rest": 9}}, "structure": {"cell": {"a": 14.97, "b": 7.733, "c": 10.786, "beta": 127.61}, "sites": [["C", "4a", 0, 0.0255, 0], ["C", "4a", 0.0202, 0.2972, 0.8243], ["C", "4a", 0.1054, 0.1496, 0.9053], ["C", "4a", 0.1146, 0.0781, 0.0444], ["C", "4a", 0.2545, 0.4728, 0.7904], ["C", "4a", 0.271, 0.2815, 0.4497], ["C", "4a", 0.3362, 0.321, 0.8601], ["C", "4a", 0.3498, 0.1314, 0.5373], ["C", "4a", 0.4064, 0.2492, 0.2857], ["C", "4a", 0.4191, 0.3189, 0.4291], ["C", "4a", 0.4482, 0.3654, 0.8938], ["C", "4a", 0.4554, 0.1753, 0.5519], ["H", "4a", 0.0213, 0.2769, 0.1695], ["H", "4a", 0.0109, 0.011, 0.6067], ["H", "4a", 0.0081, 0.3337, 0.7169], ["H", "4a", 0.0544, 0.4118, 0.8994], ["H", "4a", 0.081, 0.2749, 0.4608], ["H", "4a", 0.082, 0.0442, 0.8228], ["H", "4a", 0.1514, 0.1765, 0.1365], ["H", "4a", 0.1716, 0.033, 0.5948], ["H", "4a", 0.1879, 0.1952, 0.9439], ["H", "4a", 0.1804, 0.4475, 0.7845], ["H", "4a", 0.2253, 0.5018, 0.171], ["H", "4a", 0.3072, 0.0145, 0.4682], ["H", "4a", 0.2976, 0.2105, 0.7806], ["H", "4a", 0.3662, 0.1135, 0.6499], ["H", "4a", 0.3543, 0.2822, 0.9711], ["H", "4a", 0.3515, 0.1354, 0.2419], ["H", "4a", 0.3635, 0.3458, 0.1918], ["H", "4a", 0.4339, 0.3906, 0.7824], ["H", "4a", 0.4889, 0.0627, 0.532], ["O", "4a", 0.019, 0.2813, 0.4677], ["O", "4a", 0.1837, 0.3139, 0.4341], ["N", "4a", 0.3097, 0.3747, 0.3864]], "relaxed_in": "r²SCAN+rVV10", "starting_structure": "a measured one from the Crystallography Open Database"}, "ground_state": {"method": "r²SCAN+rVV10", "program": "our DFT code", "energy_above_hull_meV_per_atom": 91, "magnetic_order": "none"}, "notes_on_the_results": {"notes": ["What a shell has below the lowest energy that is counted, as in the 2s bands of N, O and F, is left out, so its count can be short. That limit may run through a band here, so the marks and centres of N 2p may depend on it."]}, "run_times": {"this_property": ["Our DFT code, r²SCAN+rVV10 single point with density of states (68 atoms, 4×4×4 k-mesh, 9×9×9 k-mesh for the density of states): 3.7 min on 16 vCPUs (AMD EPYC)."]}}